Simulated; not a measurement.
{"formula": "ZnTeO3", "space_group": "Pbca", "property": "spin–orbit splittings at the band edges", "method": {"name": "r²SCAN with spin–orbit coupling", "program": "dft", "known_error": "In our tests on 11 semiconductors with no atom heavier than tellurium, r²SCAN's split-off energies were typically 5% under the measured ones (in Carrier and Wei, arXiv:cond-mat/0403409), while its gaps are usually too narrow, and its spin splittings have had only one test against measurement (Sakano et al., arXiv:1205.3005)."}, "notes": ["The bands, and so the gap, were made self-consistent with spin–orbit coupling, with no atom moved.", "The crystal has an inversion, which with time reversal keeps every level twofold, so no band's spins are split.", "Coordinates of k are in the reciprocal axes of the conventional cell.", "The remaining notes are on the crystal's structure and ground state.", "The gap in r²SCAN is typically 20 to 30% too narrow, by our tests."], "caution": "The crystal's structure or ground state is in some doubt; see the notes after the results.", "structure": {"cell": {"a": 6.341, "b": 12.32, "c": 7.375}, "sites": [["Zn", "8c", 0.121, 0.0899, 0.11], ["Te", "8c", 0.0903, 0.1433, 0.5619], ["O", "8c", 0.03, 0.59, 0.1567], ["O", "8c", 0.1561, 0.5649, 0.5362], ["O", "8c", 0.1953, 0.2245, 0.9734]], "relaxed_in": "r²SCAN", "starting_structure": "a measured one from the Crystallography Open Database"}, "values": {"r²SCAN_gap_without_the_coupling_eV": 4.01, "r²SCAN_gap_with_the_coupling_eV": 3.95, "valence_top_at": "near k = (0.2, 0, 0.5)", "conduction_bottom_at": "near k = (0.22, 0, 0.36)", "valence_spin_splitting_meV": 0, "valence_spin_splitting_coefficient_α_eV_Å": 0, "conduction_spin_splitting_meV": 0, "conduction_spin_splitting_coefficient_α_eV_Å": 0}, "ground_state": {"method": "r²SCAN", "program": "dft", "energy_above_hull_meV_per_atom": 0, "magnetic_order": "none"}, "notes_on_the_results": {"notes": ["Without the coupling, neither edge is a threefold level that lies clear of the other bands, so no split-off energy is given.", "The remaining notes are on the crystal's structure and ground state.", "Learned potentials relaxed some other structures of this formula and put them higher, and DFT didn't calculate them, so one may still be lower."]}, "run_times": {"this_property": ["r²SCAN+SOC single point with band energies (40 atoms, 18 k-points, with a search for the band edges): 99 min on 16 vCPUs (AMD EPYC)."]}}